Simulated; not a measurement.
{"formula": "NiTiO3", "space_group": "P1", "property": "orbital make-up of the electronic states", "method": {"name": "r²SCAN+U (U = 2.4 eV on Ni and 1.4 eV on Ti), with Löwdin's projections of the states", "program": "our DFT code", "known_error": "In our tests on eleven compounds of Cr to Ni, VASP's U, which acts on other orbitals than our DFT code's, gave the d states 1 to 9 points more of the valence edge, in one made the lowest empty state another band's, and moved the d states' centre up by up to 0.4 eV and the anion's p down by up to 0.6 in the five where those were compared, while another choice of orbitals often changes a share by 10 to 60% of itself."}, "notes": ["Our DFT code projects the states on free atoms' orbitals, made orthogonal by Löwdin's method, and our own script averages over energy, so counts and shares are approximate.", "A shell's centre is the mean energy of the middle 80% of its filled states, over all its element's atoms, and its marks are the means around their 10% and 90% points. Its count includes its share of the bonds, so a formally empty shell has one too.", "What a shell has below the lowest energy that is counted, as in the 2s bands of N, O and F, is left out, so its count can be short.", "Energies are from the valence-band top, and states are counted down to −12 eV. A shell may have gaps between its marks, so its centre is a mean and needn't be a level. Weight in a distant band can pull a mark far out, and the centre too.", "The U lowers the filled states of the shell that it acts on and raises the empty ones, so these figures depend on its size.", "The shares of the highest filled and the lowest empty state are means over any states that are degenerate with them. Those within 0.3 eV can differ, since a flatter band nearby can outweigh that state.", "The rest of the states lies in shells that aren't named, such as most elements' outer s, or in no orbital, as between the atoms. Most metals' empty p shells aren't projected on, so their neighbours' counts and shares take in part of that weight.", "The remaining notes are on the crystal's structure and ground state.", "In our tests on oxides of divalent Mn or Ni, the gap in r²SCAN with a U was mostly too narrow, by up to 1.8 eV.", "r²SCAN+U can choose the wrong magnetic order, or give one to a crystal that really has none."], "caution": "The crystal's structure or ground state is in some doubt; see the notes after the results.", "values": {"filled_shells": {"Ni 3d": {"electrons_per_atom": 8.2, "centre_eV": -3.17, "lower_mark_eV": -5.8, "upper_mark_eV": -1.3}, "Ti 3d": {"electrons_per_atom": 1.9, "centre_eV": -4.14, "lower_mark_eV": -6.0, "upper_mark_eV": -1.8}, "O 2p": {"electrons_per_atom": 5.0, "centre_eV": -3.57, "lower_mark_eV": -5.9, "upper_mark_eV": -1.4}}, "shares_within_0.3_eV_of_the_valence_band_top_percent": {"O 2p": 65, "Ni 3d": 28, "Ti 3d": 4, "the rest": 2}, "shares_within_0.3_eV_of_the_conduction_band_bottom_percent": {"Ti 3d": 79, "Ni 3d": 11, "O 2p": 8, "the rest": 3}, "shares_of_the_highest_filled_state_percent": {"O 2p": 66, "Ni 3d": 27, "Ti 3d": 5, "the rest": 2}, "shares_of_the_lowest_empty_state_percent": {"Ti 3d": 77, "Ni 3d": 14, "O 2p": 6, "the rest": 3}, "other_spins_edge_below_the_valence_band_top_eV": 0.25, "other_spins_edge_above_the_conduction_band_bottom_eV": 0.06, "top_and_bottom_have_opposite_spins": true}, "structure": {"cell": {"a": 5.041, "b": 5.443, "c": 25.07, "alpha": 93.48, "beta": 90.1, "gamma": 117.5}, "sites": [["Ni", "1a", 0, 0, 0], ["Ni", "1a", 0.0044, 1.002, 0.5001], ["Ni", "1a", 0.0103, 0.0092, 0.7517], ["Ni", "1a", 0.0697, 0.1331, 0.6164], ["Ni", "1a", 0.0649, 0.1305, 0.1172], ["Ni", "1a", 0.3291, 0.6603, 0.8363], ["Ni", "1a", 0.3347, 0.6657, 0.3337], ["Ni", "1a", 0.396, 0.7965, 0.951], ["Ni", "1a", 0.3996, 0.7969, 0.4507], ["Ni", "1a", 0.6666, 0.3324, 0.1672], ["Ni", "1a", 0.733, 0.4639, 0.2838], ["Ni", "1a", 0.7423, 0.4675, 0.7878], ["Ti", "1a", 0.0071, 0.0125, 0.249], ["Ti", "1a", 0.0521, 0.1137, 0.8657], ["Ti", "1a", 0.0591, 0.1141, 0.3675], ["Ti", "1a", 0.3393, 0.6795, 0.0826], ["Ti", "1a", 0.348, 0.6889, 0.5833], ["Ti", "1a", 0.3909, 0.781, 0.201], ["Ti", "1a", 0.4213, 0.8006, 0.7062], ["Ti", "1a", 0.6689, 0.3428, 0.9168], ["Ti", "1a", 0.6838, 0.344, 0.6707], ["Ti", "1a", 0.6753, 0.3446, 0.4153], ["Ti", "1a", 0.7239, 0.4518, 0.5331], ["Ti", "1a", 0.723, 0.4485, 0.0348], ["O", "1a", 0.002, 0.283, 0.3], ["O", "1a", 0.0654, 0.8432, 0.3203], ["O", "1a", 0.0712, 0.8417, 0.8195], ["O", "1a", 0.0762, 0.4875, 0.9034], ["O", "1a", 0.081, 0.4895, 0.4017], ["O", "1a", 0.1723, 0.7277, 0.521], ["O", "1a", 0.1699, 0.7292, 0.0214], ["O", "1a", 0.2282, 0.0704, 0.9309], ["O", "1a", 0.2314, 0.0698, 0.4311], ["O", "1a", 0.3216, 0.3128, 0.5501], ["O", "1a", 0.3176, 0.3087, 0.0514], ["O", "1a", 0.3341, 0.9499, 0.1335], ["O", "1a", 0.3445, 0.9644, 0.6299], ["O", "1a", 0.3974, 0.5102, 0.1538], ["O", "1a", 0.4128, 0.1562, 0.2352], ["O", "1a", 0.4224, 0.5147, 0.6527], ["O", "1a", 0.4447, 0.1663, 0.73], ["O", "1a", 0.506, 0.3958, 0.8546], ["O", "1a", 0.506, 0.3952, 0.3542], ["O", "1a", 0.5525, 0.723, 0.7647], ["O", "1a", 0.5635, 0.7366, 0.2648], ["O", "1a", 0.6513, 0.9717, 0.8849], ["O", "1a", 0.6539, 0.9751, 0.3845], ["O", "1a", 0.6702, 0.6168, 0.4662], ["O", "1a", 0.6662, 0.616, 0.9671], ["O", "1a", 0.7323, 0.1784, 0.4869], ["O", "1a", 0.7282, 0.1762, 0.9875], ["O", "1a", 0.7488, 0.8282, 0.5671], ["O", "1a", 0.7448, 0.8229, 0.0687], ["O", "1a", 0.8297, 0.0718, 0.6824], ["O", "1a", 0.8381, 0.062, 0.1877], ["O", "1a", 0.893, 0.41, 0.5999], ["O", "1a", 0.8955, 0.4033, 0.0983], ["O", "1a", 0.9869, 0.6321, 0.7106], ["O", "1a", 0.9858, 0.6418, 0.2179], ["O", "1a", 0.9995, 0.2941, 0.8026]], "relaxed_in": "r²SCAN+U (U = 2.4 eV on Ni and 1.4 eV on Ti)", "starting_structure": "a calculated one from the Materials Project"}, "ground_state": {"method": "r²SCAN+U", "program": "our DFT code", "energy_above_hull_meV_per_atom": 15, "magnetic_order": "ferrimagnetic", "kind_of_order_is_decided_in_this_method": false}, "notes_on_the_results": {"notes": ["The remaining notes are on the crystal's structure and ground state.", "The crystal lies 15 meV per atom above another structure of this formula, a measured one (COD 9007389) in space group R-3.", "The magnetic order is undecided, since the lowest states are too close to rank with confidence."]}, "run_times": {"this_property": ["Our DFT code, r²SCAN+U single point with density of states (60 atoms, 90 k-points, 468-point k-mesh for the density of states, spin-polarised): 51 min on 16 vCPUs (AMD EPYC)."]}}